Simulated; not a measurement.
{"formula": "CaMg7", "space_group": "Fm-3m", "property": "relaxed structure and formation energy", "method": {"name": "r²SCAN", "program": "dft", "known_error": "On alloys and other crystals with few anions or none in our tests, it missed measured formation enthalpies by 0.05 eV per atom and volumes by 1.5% on average. Its competing phases and elements may have used any of our builds. Put on one zero, their energies agreed within 0.13 meV per atom in nine of ten, but about one magnetic run in fifty ended in another state."}, "notes": ["A learned potential took the relaxation's first steps, and DFT finished it. No distortion of lower symmetry was looked for, except any that an order of spins or orbitals brings, so the crystal may be unstable against one.", "The hull is built from a list of measured and predicted phases of these elements, in the same method. Most of those were relaxed by a learned potential and then loosely by DFT, which in a few left the potential's cell as it was.", "The states at the Fermi level are averaged over about 0.1 eV.", "A label such as Mg1 counts that element's sites, in the structure's order.", "The formation energy is relative to fcc Ca and hcp Mg."], "structure": {"cell": {"a": 9.297}, "sites": [["Ca", "4a", 0, 0, 0], ["Mg", "4b", 0.5, 0.5, 0.5], ["Mg", "24d", 0, 0.25, 0.25]], "relaxed_in": "r²SCAN", "before_relaxation": {"source": "a calculated one from the Alexandria database", "space_group": "Fm-3m", "cell": {"a": 9.33}, "sites": [["Ca", "4a", 0, 0, 0], ["Mg", "4b", 0.5, 0.5, 0.5], ["Mg", "24d", 0, 0.25, 0.25]]}}, "values": {"formation_energy_eV_per_atom": 0.043, "energy_above_hull_meV_per_atom": 92, "cohesive_energy_eV_per_atom": 1.71, "band_gap_eV": 0.0, "states_at_fermi_level_per_eV_per_atom": 0.55, "unenhanced_sommerfeld_coefficient_mJ_per_K2_per_mol_of_atoms": 1.29, "density_g_per_cm3": 1.74, "volume_Å3_per_atom": 25.11, "magnetic_order": "none", "dimensions_of_bonding": 3, "is_polar": false, "nearest_neighbours_Å": {"Ca–Mg": 3.29, "Mg–Mg": 3.29}, "neighbours": {"Ca": "12 Mg at 3.29 Å [cuboctahedron]", "Mg1": "12 Mg at 3.29 Å [cuboctahedron]", "Mg2": "2 Ca at 3.29 Å and 10 Mg at 3.29 Å [cuboctahedron]"}, "lowest_mixture_of_other_formulas": [{"formula": "Mg", "share_of_atoms": 0.625}, {"formula": "CaMg2", "space_group": "P6_3/mmc", "share_of_atoms": 0.375, "formation_energy_eV_per_atom": -0.131, "structure_is_from": "the Materials Project"}], "energy_above_that_mixture_meV_per_atom": 92}, "notes_on_the_results": {"notes": ["Another structure of this formula, one from the Materials Project in space group P-6m2, lies 26 meV per atom below the crystal. That structure has a formation energy of 0.018 eV per atom and 24.9 Å³ per atom, and is listed with 8 atoms in its primitive cell. On its own mesh of k-points, that structure's gap is zero in r²SCAN.", "No moments survive from a start with parallel spins."]}, "run_times": {"relaxation_and_ground_state": ["The learned potential PET-MAD, first guess at the structure, which DFT may not use (8 atoms): 12 s on 4 vCPUs (Intel Xeon).", "r²SCAN single point, 3 runs (8 atoms): from 5 s (6×6×6 k-mesh, light settings) to 8 s (6×6×6 k-mesh, spin-polarised, light settings) on 4 vCPUs, summing to 20 s.", "r²SCAN relaxation, 2 runs (8 atoms, 4 steps): 6 s (432 k-points) and 10 s (6×6×6 k-mesh) on 4 vCPUs.", "r²SCAN single point with band energies (8 atoms, 6×6×6 k-mesh, bands at 45 k-points): 7 s on 4 vCPUs (AMD EPYC).", "Together these used 3.7 vCPU-minutes."]}}